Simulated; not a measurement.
{"formula": "C5H5F3N2O3", "space_group": "P2_1/c", "property": "Bader charges", "method": {"name": "r²SCAN+rVV10, with Bader's analysis of the density", "program": "our DFT code", "known_error": "In our tests on over 100 crystals, our DFT code's and VASP's mean charges of an element differed by 0.01 e in the median, and by about 0.3 e at most, in perchlorates, where our DFT code's match a calculation with all the electrons."}, "notes": ["Sites are numbered by element in the order of the structure's list, and are given only where an element's atoms differ by 0.05 e or more.", "A Bader charge is not an oxidation state: in a salt it's usually smaller, and in an alloy it also counts how the atoms share the space.", "Our own script averages the atoms' charges, and gives any maximum of the density on a bond between two like atoms of a non-metal or metalloid to those atoms.", "The remaining notes are on the crystal's structure and ground state.", "In a crystal of molecules, the gap in r²SCAN+rVV10 was typically 35 to 45% narrower than by G₀W₀ in our tests."], "values": {"mean_charges_e": {"C": 1.19, "H": 0.5, "O": -1.25, "N": -1.34, "F": -0.67}, "charges_of_unlike_sites_e": {"C1": 2.02, "C2": 1.91, "C3": 0.46, "C4": 0.08, "C5": 1.46, "H1": 0.57, "H2": 0.53, "H3": 0.64, "H4": 0.14, "H5": 0.63, "N1": -1.37, "N2": -1.32}, "mean_basin_volumes_Å3": {"C": 6.3, "H": 2.7, "O": 17.8, "N": 13.6, "F": 15.0}}, "structure": {"cell": {"a": 4.891, "b": 7.003, "c": 20.056, "beta": 93.71}, "sites": [["C", "4e", 0.0169, 0.2439, 0.0547], ["C", "4e", 0.0566, 0.1046, 0.3133], ["C", "4e", 0.1267, 0.5691, 0.8552], ["C", "4e", 0.3221, 0.6943, 0.84], ["C", "4e", 0.3592, 0.6348, 0.3794], ["H", "4e", 0.1837, -0.0061, 0.5813], ["H", "4e", 0.1877, 0.4936, 0.4585], ["H", "4e", 0.4208, 0.7087, 0.5884], ["H", "4e", 0.4481, 0.6711, 0.7986], ["H", "4e", 0.4437, 0.1736, 0.4658], ["O", "4e", 0.1693, 0.2171, 0.0088], ["O", "4e", 0.4125, 0.6676, 0.0654], ["O", "4e", 0.4665, 0.0122, 0.1294], ["N", "4e", 0.0362, 0.0953, 0.593], ["N", "4e", 0.1792, 0.6158, 0.4298], ["F", "4e", 0.0337, 0.2618, 0.3505], ["F", "4e", 0.1888, 0.5768, 0.2202], ["F", "4e", 0.2401, 0.1377, 0.2685]], "relaxed_in": "r²SCAN+rVV10", "starting_structure": "a measured one from the Crystallography Open Database"}, "ground_state": {"method": "r²SCAN+rVV10", "program": "our DFT code", "energy_above_hull_meV_per_atom": 155, "magnetic_order": "none"}, "notes_on_the_results": {"notes": ["The remaining notes are on the crystal's structure and ground state.", "Its volume ends 7% smaller than in the measured structure from which it began. The calculation leaves out thermal and zero-point expansion."]}, "run_times": {"this_property": ["Our DFT code, r²SCAN+rVV10 single point with Bader charges (72 atoms, 60 k-points): 63 s on 16 vCPUs (Intel Xeon)."]}}